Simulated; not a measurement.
{"formula": "Cs3O", "space_group": "P6_3/mcm", "property": "electric field gradients and quadrupole couplings", "method": {"name": "r²SCAN+rVV10", "program": "dft", "known_error": "In our tests on 74 crystals, 83 quadrupole couplings of various elements lay typically 10% from the measured ones, and within 25% four times in five, though small ones can be far off."}, "notes": ["The gradients are for atoms at rest. Vzz is the tensor's principal value of largest size. A coupling is the size of eQVzz/h, for the isotope's tabulated quadrupole moment Q (Stone, IAEA, INDC(NDS)-0833, 2021)."], "caution": "Some of these results are doubtful; see the notes after them.", "values": {"sites": {"Cs": {"Vzz_1e21_V_per_m2": 14.3, "asymmetry": 0.63, "isotope": "133Cs", "quadrupole_coupling_size_MHz": 1.19, "highest_NQR_line_MHz": 0.244}, "O": {"Vzz_1e21_V_per_m2": -1.54, "asymmetry": 0.0, "Vzz_axis": "along c", "isotope": "17O", "quadrupole_coupling_size_MHz": 0.952, "highest_NQR_line_MHz": 0.286}}}, "structure": {"cell": {"a": 8.754, "c": 7.328}, "sites": [["Cs", "6g", 0.2476, 0, 0.25], ["O", "2b", 0, 0, 0]], "relaxed_in": "r²SCAN+rVV10", "starting_structure": "a calculated one from the Materials Project"}, "ground_state": {"method": "r²SCAN+rVV10", "program": "dft", "energy_above_hull_meV_per_atom": 1, "magnetic_order": "none"}, "notes_on_the_results": {"notes": ["By Löwdin's projections, O's p orbital along the axis of Vzz holds 1.64 electrons, and the two across it 1.63 each on average. These counts move charge from anions to cations, so they compare only between sites with like neighbours, and to about 0.03 electron. In our tests an imbalance of under 0.2 electron followed the gradient poorly.", "At Cs, a coarser mesh of k-points may change the gradient by up to a quarter, or by 0.04 × 10²¹ V/m² where it is small."]}, "run_times": {"this_property": ["r²SCAN+rVV10 single point with electric field gradients, 2 runs (8 atoms): 9 s (576 k-points) and 12 s (1,100 k-points) on 16 vCPUs (AMD EPYC).", "r²SCAN+rVV10 single point (8 atoms, 252 k-points): 23 s on 4 vCPUs (AMD EPYC).", "Together these used 7.1 vCPU-minutes."]}}